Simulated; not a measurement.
{"formula": "TlCuPaSe4", "space_group": "P2_1/m", "property": "orbital make-up of the electronic states", "method": {"name": "r²SCAN+rVV10, with Löwdin's projections of the states", "program": "our DFT code", "known_error": "In our tests on 61 crystals, our DFT code and VASP agreed within 0.05 eV on a centre and 1 point on a share nine times in ten, but another choice of orbitals often changes a share by 10 to 60% of itself, and typically moves a centre by 0.1 eV, or by 0.3 for an early metal's d and 0.7 for a metal's p."}, "notes": ["Our DFT code projects the states on free atoms' orbitals, made orthogonal by Löwdin's method, and our own script averages over energy, so counts and shares are approximate.", "A shell's centre is the mean energy of the middle 80% of its filled states, over all its element's atoms, and its marks are the means around their 10% and 90% points. Its count includes its share of the bonds, so a formally empty shell has one too.", "Energies are from the Fermi level, and states are counted down to −12 eV, or −17 for Tl 6s, Tl 6p, Pa 6d and Se 4p. A shell may have gaps between its marks, so its centre is a mean and needn't be a level. Weight in a distant band can pull a mark far out, and the centre too.", "In reality the 5f states of Pa are much changed by spin–orbit coupling and by correlation, which are left out, so their figures are only a rough guide.", "Densities of states are of both spins, and are converged to about 5%, except beside narrow peaks and in dips. Those at the Fermi level are averaged over about 0.1 eV, so beside a steep edge they take in its tail.", "The rest of the states lies in shells that aren't named, such as most elements' outer s, or in no orbital, as between the atoms. Most metals' empty p shells aren't projected on, so their neighbours' counts and shares take in part of that weight.", "The d shell of Pa is wide enough to take in part of the neighbours' states, so its weight in the filled states and at the Fermi level can be too high.", "These states are calculated without spin–orbit coupling, which would split Se 4p and Tl 6p.", "The remaining notes are on the crystal's structure and ground state.", "Few compounds of Pa have been made, so a missing competing phase is likelier than usual."], "values": {"filled_shells": {"Tl 6s": {"electrons_per_atom": 1.9, "centre_eV": -4.91, "lower_mark_eV": -6.4, "upper_mark_eV": -1.7}, "Tl 6p": {"electrons_per_atom": 0.9, "centre_eV": null, "lower_mark_eV": null, "upper_mark_eV": -1.4}, "Cu 3d": {"electrons_per_atom": 9.6, "centre_eV": -2.84, "lower_mark_eV": -4.1, "upper_mark_eV": -1.3}, "Pa 6d": {"electrons_per_atom": 2.8, "centre_eV": null, "lower_mark_eV": null, "upper_mark_eV": -1.6}, "Pa 5f": {"electrons_per_atom": 1.7, "centre_eV": -1.8, "lower_mark_eV": -3.9, "upper_mark_eV": -0.6}, "Se 4p": {"electrons_per_atom": 4.3, "centre_eV": -3.17, "lower_mark_eV": -5.6, "upper_mark_eV": -1.2}}, "states_at_the_fermi_level_per_eV_per_atom": 0.13, "mean_states_per_eV_per_atom_in_ranges_from_the_fermi_level": {"−1.5 to 0 eV": 0.54, "−0.3 to 0 eV": 0.1, "0 to 0.3 eV": 0.21, "0 to 1.5 eV": 1.34}, "shares_at_the_fermi_level_percent": {"Pa 5f": 47, "Se 4p": 38, "Cu 3d": 7, "Pa 6d": 4, "Tl 6p": 1, "the rest": 4}, "states_at_the_fermi_level_per_eV_per_atom_of_its_element": {"Tl 6s": 0.001, "Tl 6p": 0.008, "Cu 3d": 0.06, "Pa 6d": 0.032, "Pa 5f": 0.41, "Se 4p": 0.083}}, "structure": {"cell": {"a": 6.917, "b": 5.788, "c": 9.124, "beta": 108.82}, "sites": [["Tl", "2e", 0.2527, 0.25, 0.4477], ["Cu", "2e", 0.7555, 0.25, 0.8239], ["Pa", "2e", 0.2312, 0.25, 0.9395], ["Se", "2e", 0.9335, 0.25, 0.0936], ["Se", "2e", 0.946, 0.25, 0.651], ["Se", "4f", 0.4772, 0.511, 0.7921]], "relaxed_in": "r²SCAN+rVV10", "starting_structure": "a calculated one from the Alexandria database"}, "ground_state": {"method": "r²SCAN+rVV10", "program": "our DFT code", "energy_above_hull_meV_per_atom": 0, "magnetic_order": "none"}, "notes_on_the_results": {"notes": ["Part of Tl 6p lies far down, among the s bands, which pull its lower mark down to −13.3 eV, and can pull its centre too, which comes out at −5.01 eV, so neither is given as a value.", "Part of Pa 6d lies far down, among the s bands, which pull its lower mark down to −13.3 eV, and can pull its centre too, which comes out at −4.87 eV, so neither is given as a value.", "Within 1.5 eV of the Fermi level the density of states, per eV and atom and averaged over about 0.1 eV, is highest (2.88) at +0.70 eV. It stays above half of that from +0.53 to +1.33 eV. Within 1.5 eV of the Fermi level it is lowest (0.10) at −0.25 eV."]}, "run_times": {"this_property": ["Our DFT code, r²SCAN+rVV10 single point with density of states (14 atoms, 144 k-points, 960-point k-mesh for the density of states): 2.3 min on 16 vCPUs (Intel Xeon)."]}}